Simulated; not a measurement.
{"formula": "Fr5AgSb2", "space_group": "R-3m", "property": "spin–orbit splittings at the band edges", "method": {"name": "r²SCAN with spin–orbit coupling", "program": "dft", "known_error": "In our tests on 11 semiconductors with no atom heavier than tellurium, r²SCAN's split-off energies were typically 5% under the measured ones (in Carrier and Wei, arXiv:cond-mat/0403409), while its gaps are usually too narrow, and its spin splittings have had only one test against measurement (Sakano et al., arXiv:1205.3005)."}, "notes": ["The bands, and so the gap, were made self-consistent with spin–orbit coupling, with no atom moved.", "The crystal has an inversion, which with time reversal keeps every level twofold, so no band's spins are split.", "Coordinates of k are in the reciprocal axes of the conventional cell.", "The remaining notes are on the crystal's structure and ground state.", "Nearly all the compounds of Fr from which the hull is built are copies of like elements' compounds, so a missing competing phase is likelier than usual.", "Without spin–orbit coupling, a narrow gap in r²SCAN+rVV10 of a compound of Sb, Te, Hg or Tl can be too wide as well as too narrow."], "structure": {"cell": {"a": 6.543, "c": 30.42}, "sites": [["Fr", "3a", 0, 0, 0], ["Fr", "6c", 0, 0, 0.1374], ["Fr", "6c", 0, 0, 0.2828], ["Ag", "3b", 0, 0, 0.5], ["Sb", "6c", 0, 0, 0.4121]], "relaxed_in": "r²SCAN+rVV10", "starting_structure": "a guess, made by putting other elements into another crystal's structure, with its cell estimated from like compounds, by learned potentials and a fit to DFT's volumes"}, "values": {"r²SCAN_gap_without_the_coupling_eV": 0.76, "r²SCAN_gap_with_the_coupling_eV": 0.76, "valence_top_at": "zone-boundary point k = (0.5, 0, 0.5)", "conduction_bottom_at": "Γ", "valence_spin_splitting_meV": 0, "valence_spin_splitting_coefficient_α_eV_Å": 0, "conduction_spin_splitting_meV": 0, "conduction_spin_splitting_coefficient_α_eV_Å": 0}, "ground_state": {"method": "r²SCAN+rVV10", "program": "dft", "energy_above_hull_meV_per_atom": 0, "magnetic_order": "none"}, "notes_on_the_results": {"notes": ["Without the coupling, neither edge is a threefold level that lies clear of the other bands, so no split-off energy is given."]}, "run_times": {"this_property": ["r²SCAN single point, 2 runs (8 atoms): 6 s (36 k-points) and 10 s (108 k-points) on 4 vCPUs (AMD EPYC).", "r²SCAN single point with band energies, 3 runs (8 atoms, 64 k-points): from 10 s (bands at 11 k-points) to 19 s (bands at 51 k-points) on 4 vCPUs (AMD EPYC), summing to 42 s.", "r²SCAN+SOC single point with band energies (8 atoms, 49 k-points, with a search for the band edges over many further k-points): 3.0 min on 16 vCPUs (Intel Xeon).", "Together these used 52 vCPU-minutes."]}}